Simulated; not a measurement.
{"formula": "ScMoRh6", "space_group": "P4/mmm", "property": "Bader charges", "method": {"name": "r²SCAN, with Bader's analysis of the density", "program": "our DFT code", "known_error": "In our tests on over 100 crystals, our DFT code's and VASP's mean charges of an element differed by 0.01 e in the median, and by about 0.3 e at most, in perchlorates, where our DFT code's match a calculation with all the electrons."}, "notes": ["A Bader charge is not an oxidation state: in a salt it's usually smaller, and in an alloy it also counts how the atoms share the space.", "Our own script averages the atoms' charges, and gives any maximum of the density on a bond between two like atoms of a non-metal or metalloid to those atoms.", "Electrons between the atoms, as in an electride, count as an atom's unless the density has a maximum there."], "values": {"mean_charges_e": {"Sc": 1.6, "Mo": 1.05, "Rh": -0.44}, "mean_basin_volumes_Å3": {"Sc": 9.2, "Mo": 12.5, "Rh": 15.5}}, "structure": {"cell": {"a": 5.461, "c": 3.852}, "sites": [["Sc", "1a", 0, 0, 0], ["Mo", "1c", 0.5, 0.5, 0], ["Rh", "2f", 0, 0.5, 0], ["Rh", "4k", 0.2574, 0.2574, 0.5]], "relaxed_in": "r²SCAN", "starting_structure": "a calculated one from the Alexandria database"}, "ground_state": {"method": "r²SCAN", "program": "our DFT code", "energy_above_hull_meV_per_atom": 0, "magnetic_order": "none"}, "run_times": {"this_property": ["Our DFT code, r²SCAN single point with Bader charges (8 atoms, 784 k-points): 24 s on 4 vCPUs (AMD EPYC)."]}}